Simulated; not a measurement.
{"formula": "C13H12O2S2", "space_group": "P2_1", "property": "band gap", "method": {"name": "HSE06, without phonons or spin–orbit coupling, but for the values that name the coupling", "program": "dft", "known_error": ""}, "notes": ["HSE06's band edges were sought on its k-mesh, at points where the ground state's bands lie at or near their edges, and where its own levels pointed to a narrower gap. So a place that symmetry doesn't fix is usually taken from those bands, and is only rough.", "Coordinates of k are in the reciprocal axes of the conventional cell."], "values": {"band_gap_eV": 3.58, "gap_type": "direct", "valence_top_at": "near k = (0.5, 0.44, 0)", "conduction_bottom_at": "near k = (0.5, 0.44, 0)", "least_direct_gap_eV": 3.58, "band_gap_with_spin_orbit_eV": 3.58}, "structure": {"cell": {"a": 7.639, "b": 5.272, "c": 14.466, "beta": 103.98}, "sites": [["C", "2a", 0.0355, 0.0053, 0.2816], ["C", "2a", 0.1252, 0.7792, 0.2492], ["C", "2a", 0.1587, 0.5, 0.7266], ["C", "2a", 0.1616, 0.5093, 0.0286], ["C", "2a", 0.1667, 0.515, 0.9333], ["C", "2a", 0.2314, 0.6488, 0.6659], ["C", "2a", 0.2427, 0.311, 0.0867], ["C", "2a", 0.2547, 0.3231, 0.8954], ["C", "2a", 0.2815, 0.3404, 0.7972], ["C", "2a", 0.2803, 0.9454, 0.5279], ["C", "2a", 0.3271, 0.1159, 0.0489], ["C", "2a", 0.335, 0.1232, 0.9541], ["C", "2a", 0.4611, 0.9171, 0.597], ["H", "2a", 0.0317, 0.6429, 0.2077], ["H", "2a", 0.1987, 0.6807, 0.3134], ["H", "2a", 0.0952, 0.6619, 0.0568], ["H", "2a", 0.1071, 0.674, 0.8894], ["H", "2a", 0.2417, 0.3083, 0.1616], ["H", "2a", 0.2248, 0.8389, 0.2108], ["H", "2a", 0.2547, 0.138, 0.5007], ["H", "2a", 0.2641, 0.8161, 0.4674], ["H", "2a", 0.388, -0.0409, 0.0937], ["H", "2a", 0.4046, -0.0238, 0.9247], ["H", "2a", 0.429, 0.4006, 0.4387], ["H", "2a", 0.4874, 0.0716, 0.6486], ["O", "2a", 0.1298, 0.1814, 0.3226], ["O", "2a", 0.4159, 0.2412, 0.7794], ["S", "2a", 0.1064, 0.8751, 0.5908], ["S", "2a", 0.4562, 0.623, 0.6618]], "relaxed_in": "r²SCAN+rVV10", "starting_structure": "a measured one from the Crystallography Open Database"}, "ground_state": {"method": "r²SCAN+rVV10", "program": "dft", "energy_above_hull_meV_per_atom": 184, "band_gap_eV": 2.76, "magnetic_order": "none"}, "notes_on_the_results": {"notes": ["Spin–orbit coupling doesn't change the gap in r²SCAN on this structure, and so is taken not to change HSE06's.", "The remaining notes are on the crystal's structure and ground state.", "Its volume ends 8% smaller than in the measured structure from which it began. The calculation leaves out thermal and zero-point expansion."]}, "run_times": {"this_property": ["HSE06 single point with band energies (58 atoms, 18 k-points, bands at 9 k-points): 56 s on 32 vCPUs (Intel Xeon).", "r²SCAN single point, 2 runs (58 atoms): 17 s (18 k-points) and 21 s (72 k-points) on 16 vCPUs (Intel Xeon).", "r²SCAN single point with band energies, 3 runs (58 atoms, 18 k-points): from 19 s (bands at 23 k-points) to 32 s (bands at 55 k-points) on 16 vCPUs (Intel Xeon), summing to 77 s.", "r²SCAN+SOC single point with band energies (58 atoms, 18 k-points, with a search for the band edges over many further k-points): 3.6 min on 16 vCPUs (Intel Xeon).", "Together these used 2.0 vCPU-hours.", "Of these, the runs added for a study of the band edges with spin–orbit coupling (methods run: r²SCAN, r²SCAN+SOC) used 89 vCPU-minutes.", "A calculation may also rest on runs that weren't added for it."]}}